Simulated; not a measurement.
{"step": "CH3C(CH3)N* → CH3C(CH2)N* + H*", "face": "Mo₃Si(110)", "about": "Part of a network of reactions for the thermal atomic layer deposition of Mo3Si on itself. The slab was cut from the crystal at rev-vdW-DF2's lattice (a = 4.891 Å), and is 6.7 Å thick, with its lowest 44% of atoms held and Si outermost. In rev-vdW-DF2 it had the lowest surface energy of 15 endings of 5 low-index faces that aren't polar, each in its smallest cell, at chemical potentials midway between those of the film's equilibria with its two neighbouring solids. In rev-vdW-DF2's tests of this slab with Cl, CO and an adatom, a finer k-mesh than the energies' moved an energy of adsorption by up to 0.008 eV (0.5%), a wider cell (where the site was the same) by 0.005 eV (0.3%), and more held layers by 0.05 eV (3.1%), where the percentages are of those energies' mean size.", "method": "Plane-wave PAW DFT in our DFT code. rev-vdW-DF2 made the structures and vibrations, from starts that learned potentials proposed, and r²SCAN+rVV10, optB88-vdW and RPBE are single points on those structures. optB88-vdW is close kin to rev-vdW-DF2, so their agreement shows little, and RPBE has no dispersion, so it binds large fragments too weakly. A star marks what is adsorbed. Each fragment is alone in its cell on a clean face, where a film that grows is crowded and rough. Energies are electronic, with no zero-point energy unless they say so. The slab is Mo48Si24, with its lowest 32 atoms held, in a cell of 1.35 nm² by 25 Å, with a dipole correction. Its k-mesh is 2×2 shifted for structures and 3×3 shifted for energies, which are extrapolated from a Gaussian smearing of 0.2 eV. Each energy had a search for lower electronic states. rev-vdW-DF2's also tested for a magnet, and the other methods have spin only where it found one. Wavenumbers are with the slab held still, so by the reduced mass the stretch of a bond to one of its atoms is too low, by up to about half where that atom is much the lighter. Reactants and products are each at their lowest found, and apart, from runs that aren't among those timed here. Atoms count as bonded within 1.22 times the sum of their covalent radii plus 0.1 Å, and hollows of different stacking aren't told apart.", "search": "The learned potential PET-MAD began 18 scans and 40 guesses with the bonds half made, and refined the lowest, which it also tried at 24 other places. Another learned potential climbed from 32 copies of the lowest tops. DFT tried 3 of the lowest paths, and a lower one may exist. Moves between sites and conformers are taken to be faster than the step. One calculator jumped between all these structures, which is the likely cause of any warning on its trajectory's energy.", "known_errors": ["Against 15 barriers of small molecules on Ru, Rh, Ir and NiAl, derived from measurements (three are those of functionals that match molecular beams, one of them RPBE), the mean absolute error was 0.41 eV (46% of the mean size) in rev-vdW-DF2, 0.50 (55%) in r²SCAN+rVV10, 0.35 (39%) in optB88-vdW and 0.16 (18%) in RPBE. On average rev-vdW-DF2 put the 7 from the gas 0.56 eV (77%) too low, the 5 splittings on the surface 0.29 eV (31%) too low and the 3 recombinations 0.28 eV (22%) too high. In rev-vdW-DF2, 29 differences between them of over 0.2 eV (0.87 on average) were 58% off, and 86% had the right sign. So rev-vdW-DF2 missed our pass mark (0.2 eV and 25%, with differences under 50% off and 85% right in sign). RPBE met it. Trends between faces are barely tested. No measured case had a halogen, a precursor or a large ligand, or was on Mo or a silicide.", "A random 162 steps were searched again on PET-MAD alone, about three times as hard and from another seed. In rev-vdW-DF2 its top was over 0.1 eV lower (about 14% of a typical barrier) in 24, and that much higher in 11. Only 10 of the lower ones were converged saddles that lead to the products, and those were at most 0.5 eV lower.", "As a test of the program alone, VASP made r²SCAN+rVV10 single points on the same structures for 1099 steps of smaller fragments without spin. Its barriers differed from our DFT code's by a mean 0.004 eV (0.6% of their mean size), and by at most 0.03."], "outcome": "The top is a saddle that was converged on DFT's forces, with a negative curvature along its mode. DFT relaxations from its two sides gave the structures before and after it. Those could stop at 0.05 eV/Å, so either may be a shelf and no true minimum.", "top_above_the_reactants_eV": {"rev-vdW-DF2": 1.0, "r²SCAN+rVV10": 1.09, "optB88-vdW": 1.04, "RPBE": 1.22, "range": "0.22 eV, 20% of their mean size (0.09 eV without RPBE)"}, "reaction_energy_eV": {"rev-vdW-DF2": 0.15, "r²SCAN+rVV10": 0.17, "optB88-vdW": 0.29, "RPBE": 0.58, "range": "0.43 eV, 145% of their mean size (0.14 eV without RPBE)", "signs": "agree"}, "rates": {"about": "By transition-state theory, at kT/h over the highest in free energy of the top and the two sides, with no tunnelling, diffusion or count of equivalent paths. Where two fragments meet, a constant is per site, and is to be multiplied by both coverages. The adsorbate's atoms vibrate harmonically on a rigid slab, with imaginary modes and those under 50 cm⁻¹ raised to that, which understates the entropy of what is loosely bound.", "°C": [200, 300, 400], "forward": {"rev-vdW-DF2_zero_point_change_to_the_top_eV": -0.17, "rev-vdW-DF2_prefactor_over_the_top_at_300_°C_per_s": "6.5e+11", "log10_rate_constant_per_s": {"rev-vdW-DF2": [2.8, 4.4, 5.6], "r²SCAN+rVV10": [2.0, 3.7, 4.9], "optB88-vdW": [2.4, 4.1, 5.3], "RPBE": [0.5, 2.5, 3.9], "range": [2.3, 1.9, 1.7], "range_without_RPBE": [0.8, 0.7, 0.7]}}, "backward": {"rev-vdW-DF2_zero_point_change_to_the_top_eV": -0.06, "rev-vdW-DF2_prefactor_over_the_top_at_300_°C_per_s": "7.4e+13", "log10_rate_constant_per_s": {"rev-vdW-DF2": [5.3, 6.9, 8.0], "r²SCAN+rVV10": [4.6, 6.3, 7.5], "optB88-vdW": [6.3, 7.7, 8.7], "RPBE": [7.6, 8.7, 9.6], "range": [3.0, 2.4, 2.1], "range_without_RPBE": [1.7, 1.4, 1.2]}}}, "in_rev-vdW-DF2": {"apart": {"CH3C(CH3)N*": "N to 1 Mo and 1 Si", "CH3C(CH2)N*": "C to 1 Si; C to 1 Mo; N to 2 Mo and 1 Si", "H*": "H to 3 Mo"}, "along_the_path": {"before": {"eV_against_the_top_on_the_structures_mesh": -0.93, "parting_C6–H9_Å": 1.1, "bonded": "C to 1 Mo; N to 2 Mo and 1 Si"}, "top": {"eV_against_the_top_on_the_structures_mesh": 0.0, "parting_C6–H9_Å": 1.62, "bonded": "H to 1 Si; N to 2 Mo and 1 Si"}, "after": {"eV_against_the_top_on_the_structures_mesh": -0.36, "parting_C6–H9_Å": 2.74, "bonded": "H to 1 Si; N to 2 Mo and 1 Si"}}, "at_the_top": {"bonds_to_the_slab_Å": {"H9–Si(s)": [1.65], "N10–Si(s)": [1.8], "N10–Mo(s)": [2.17, 2.33]}, "own_bonds_Å": {"C1–C5": 1.5, "C5–C6": 1.39, "C5–N10": 1.37}, "bader_charge_e": -1.36, "bader_charges_e": {"C1": 0.02, "C5": 0.45, "C6": -0.07, "N10": -1.59}, "work_function_eV": {"clean": 4.7, "with_it": 4.21}, "d_band_centre_of_the_bonded_atoms_when_clean_eV": -0.28, "largest_move_of_a_slab_atom_Å": 0.19, "wavenumbers_cm-1": "827i 65 103 117 198 219 251 366 470 498 585 689 806 875 964 977 1014 1053 1132 1304 1353 1377 1422 1427 1507 2921 2976 3025 3031 3118", "structure_Å": "C1 0.00 0.00 2.99; H2 -0.37 0.98 3.35; H3 0.32 -0.58 3.86; H4 0.87 0.19 2.35; C5 -1.10 -0.71 2.25; C6 -1.80 -1.78 2.77; H7 -2.82 -1.98 2.42; H8 -1.55 -2.15 3.77; H9 -1.34 -2.87 1.66; N10 -1.36 -0.34 0.95; Si(s) -1.19 -3.25 0.05; Mo(s) -2.73 -1.09 -0.55; Mo(s) 0.29 -0.91 -0.60; Si(s) -1.28 1.18 0.00"}}, "run_times": ["a search for a fragment's poses with the learned potential PET-MAD (82 atoms): 557 s on 16 vCPUs (AMD EPYC).", "a search for a step's saddles with the learned potential PET-MAD (82 atoms): 996 s on 16 vCPUs (AMD EPYC).", "rev-vdW-DF2 search for a saddle and its ends in our DFT code, with the learned potential PET-MAD choosing the steps (82 atoms): 836 s on 16 vCPUs (AMD EPYC).", "rev-vdW-DF2 relaxation of a slab in our DFT code (72 atoms): 31 s on 16 vCPUs (AMD EPYC).", "rev-vdW-DF2 single point on a slab in our DFT code, with a search for lower electronic states, 3 runs (72 to 82 atoms): 15 to 437 s each on 16 vCPUs (AMD EPYC, Intel Xeon).", "r²SCAN+rVV10 single point on a slab in our DFT code, with a search for lower electronic states, 2 runs (72 to 82 atoms): 108 to 213 s each on 16 vCPUs (AMD EPYC).", "optB88-vdW single point on a slab in our DFT code, with a search for lower electronic states, 2 runs (72 to 82 atoms): 43 to 74 s each on 16 vCPUs (AMD EPYC).", "RPBE single point on a slab in our DFT code, with a search for lower electronic states, 2 runs (72 to 82 atoms): 35 to 59 s each on 16 vCPUs (AMD EPYC, Intel Xeon).", "searches for saddles and their ends with a learned potential, and not DFT (82 atoms): 18 s on one shared H100.", "rev-vdW-DF2 force constants of an adsorbate by finite differences in our DFT code, 2 runs (82 atoms): 554 to 749 s each on 16 vCPUs (AMD EPYC, Intel Xeon)."]}